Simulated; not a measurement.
{"formula": "KBSe3", "space_group": "Cc", "property": "relaxed structure and formation energy", "method": {"name": "r²SCAN+rVV10", "program": "dft"}, "notes": ["A learned potential took the relaxation's first steps, and DFT finished it. No distortion of lower symmetry was looked for, except any that an order of spins or orbitals brings, so the crystal may be unstable against one.", "The hull is built from a list of measured and predicted phases of these elements, in the same method. Most of those were relaxed by a learned potential and then loosely by DFT, which in a few left the potential's cell as it was.", "A label such as Se1 counts that element's sites, in the structure's order.", "The formation energy is relative to bcc K, α-rhombohedral B and trigonal Se.", "The gap in r²SCAN+rVV10 is typically 20 to 30% too narrow, by our tests."], "caution": "Some of these results are doubtful; see the notes after them.", "values": {"formation_energy_eV_per_atom": -0.64, "energy_above_hull_meV_per_atom": 7, "cohesive_energy_eV_per_atom": 3.71, "band_gap_eV": 1.66, "gap_is_direct": false, "least_direct_gap_eV": 1.82, "density_g_per_cm3": 3.82, "volume_Å3_per_atom": 24.93, "magnetic_order": "none", "dimensions_of_bonding": 3, "is_polar": true, "nearest_neighbours_Å": {"B–Se": 2.05, "K–Se": 3.33}, "neighbours": {"K": "10 Se at 3.33 to 4.08 Å and 2 K at 4.08 Å [1 more Se at 4.37 Å]", "B": "4 Se (3 at 2.05 and 1 at 2.09 Å)", "Se1": "2 B at 2.05 Å (100° apart) and 3 K (1 at 3.33, 1 at 3.44 and 1 at 3.67 Å)", "Se2": "1 B at 2.09 Å, 1 Se at 2.37 Å (B–Se–Se 96°) and 3 K (1 at 3.37, 1 at 3.55 and 1 at 3.57 Å)", "Se3": "1 B at 2.05 Å, 1 Se at 2.37 Å (B–Se–Se 91°) and 4 K at 3.46 to 4.08 Å"}, "shortest_distances_of_other_pairs_Å": {"K–B": 3.98}, "lowest_mixture_of_other_formulas": [{"formula": "K2B2Se7", "space_group": "C2/c", "share_of_atoms": 0.834, "formation_energy_eV_per_atom": -0.607, "structure_is_from": "the Materials Project"}, {"formula": "K4B9Se9", "space_group": "Cm", "share_of_atoms": 0.093, "formation_energy_eV_per_atom": -0.659, "structure_is_from": "the Materials Project"}, {"formula": "K3BSe3", "space_group": "P2_1/c", "share_of_atoms": 0.074, "formation_energy_eV_per_atom": -1.082, "structure_is_by_analogy": true}], "energy_above_that_mixture_meV_per_atom": 7}, "structure": {"cell": {"a": 7.508, "b": 12.011, "c": 6.172, "beta": 116.38}, "sites": [["K", "4a", 0, 0.1741, 0], ["B", "4a", 0.0412, 0.4767, 0.614], ["Se", "4a", 0.2118, 0.4467, 0.9742], ["Se", "4a", 0.2879, 0.0698, 0.5545], ["Se", "4a", 0.4318, 0.1685, 0.9262]], "relaxed_in": "r²SCAN+rVV10", "before_relaxation": {"source": "a calculated one from the Alexandria database", "space_group": "Cc", "cell": {"a": 7.797, "b": 12.301, "c": 6.246, "beta": 114.82}, "sites": [["K", "4a", 0, 0.1691, 0], ["B", "4a", 0.0328, 0.4786, 0.6056], ["Se", "4a", 0.1965, 0.4486, 0.9576], ["Se", "4a", 0.2918, 0.0706, 0.557], ["Se", "4a", 0.4266, 0.1646, 0.9278]]}}, "notes_on_the_results": {"notes": ["Through its 4 Se, B shares corners with 2 B (B–Se–B 100°). That count leaves out K.", "Another structure of this formula, one built by analogy with a form of RbBSe₃, in space group P2_1/c, is level with the crystal, and has nearly the same volume.", "No moments survive from a start with parallel spins.", "The band gap is indirect, from a point near k = (0.04, 0, −0.07) to a point near k = (0.04, 0, 0.37). The least direct gap lies at a point near k = (0.01, 0, 0.31). Here k is in the reciprocal axes of the conventional cell."], "on_the_method": {"known_error": "On compounds with a large volume per atom in our tests, it missed measured formation enthalpies by 0.06 eV per atom and volumes by 1.7% on average. Its competing phases and elements may have used any of our builds. Put on one zero, their energies agreed within 0.13 meV per atom in nine of ten, but about one magnetic run in fifty ended in another state."}}, "run_times": {"relaxation_and_ground_state": ["The learned potential PET-MAD, first guess at the structure, which DFT may not use (10 atoms): 11 s on 4 vCPUs (AMD EPYC).", "r²SCAN+rVV10 single point (10 atoms, 36 k-points, spin-polarised): 15 s on 4 vCPUs (AMD EPYC).", "r²SCAN+rVV10 single point (10 atoms, 160 k-points): 19 s on 16 vCPUs (Intel Xeon).", "r²SCAN+rVV10 relaxation (10 atoms, 36 k-points, 7 steps): 9 s on 16 vCPUs (Intel Xeon).", "r²SCAN+rVV10 single point with band energies (10 atoms, 36 k-points, bands at 98 k-points): 22 s on 16 vCPUs (Intel Xeon).", "r²SCAN+rVV10 single point with band energies (10 atoms, 36 k-points, bands at 31 k-points): 13 s on 4 vCPUs (AMD EPYC).", "Together these used 16 vCPU-minutes."]}}